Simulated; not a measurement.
{"formula": "Na3Y2US6", "space_group": "C2/m", "property": "electric field gradients and quadrupole couplings", "method": {"name": "r²SCAN", "program": "dft", "known_error": "In our tests on 74 crystals, none a known magnet or with a U, 83 quadrupole couplings lay typically 10% from the measured ones, but small ones can be far off, and in four salts with nearly degenerate d orbitals Fe's Mössbauer splittings were mostly 1.6 to 3 times too large."}, "notes": ["The gradients are for atoms at rest. Vzz is the tensor's principal value of largest size. A coupling is the size of eQVzz/h, for the isotope's tabulated quadrupole moment Q (Stone, IAEA, INDC(NDS)-0833, 2021). A site's number counts its element's sites in the structure's order.", "Spin–orbit coupling is left out, which can move the gradients at and beside U. In our tests it moved some heavy elements' by next to nothing, and Bi's in Bi₂Se₃ by over half.", "The gradients are those of the magnetic state, whose order, uneven filling of the orbitals or slight distortion can give a site a gradient or an asymmetry that the structure's symmetry forbids. Where it makes a site's atoms differ, the largest is given. An NQR line leaves out the hyperfine field of that order, which would split it.", "The remaining notes are on the crystal's structure and ground state.", "A partly filled 5f shell has several states in r²SCAN, and a calculation can end in one that is up to 0.1 eV per atom above the lowest, with another gap and another ranking of the magnetic orders.", "The ground state's moments on uranium are the spins alone, without the orbital moments that spin–orbit coupling brings. The real moments on uranium, and their order, may be quite different, or they may vanish.", "r²SCAN puts the filled 5f levels of uranium too high and the empty ones too low, so the real gap may be much wider than r²SCAN's.", "With spin–orbit coupling a gap in r²SCAN is usually too narrow, so it needn't be nearer the real one than the gap without.", "r²SCAN can choose the wrong magnetic order, or give one to a crystal that really has none."], "values": {"sites": {"Na1": {"Vzz_1e21_V_per_m2": -0.25, "asymmetry": 0.08, "Vzz_axis": "at 14° to its shortest bond (to S)", "isotope": "23Na", "quadrupole_coupling_size_MHz": 0.621, "highest_NQR_line_MHz": 0.311}, "Na2": {"Vzz_1e21_V_per_m2": -0.143, "asymmetry": 0.66, "Vzz_axis": "at 44° to its shortest bond (to S)", "isotope": "23Na", "quadrupole_coupling_size_MHz": 0.36, "highest_NQR_line_MHz": 0.193}, "Y": {"Vzz_1e21_V_per_m2": 1.34, "asymmetry": 0.09}, "U": {"Vzz_1e21_V_per_m2": null}, "S1": {"Vzz_1e21_V_per_m2": -0.99, "asymmetry": 0.18, "isotope": "33S", "quadrupole_coupling_size_MHz": 1.67, "highest_NQR_line_MHz": 0.837}, "S2": {"Vzz_1e21_V_per_m2": -0.98, "asymmetry": 0.33, "isotope": "33S", "quadrupole_coupling_size_MHz": 1.65, "highest_NQR_line_MHz": 0.837}}}, "structure": {"cell": {"a": 6.962, "b": 12.059, "c": 7.028, "beta": 109.28}, "sites": [["Na", "2a", 0, 0, 0], ["Na", "4g", 0, 0.3329, 0], ["Y", "4h", 0, 0.1667, 0.5], ["U", "2d", 0, 0.5, 0.5], ["S", "4i", 0.2368, 0, 0.7312], ["S", "8j", 0.2469, 0.3299, 0.7302]], "relaxed_in": "r²SCAN", "starting_structure": "a calculated one from the Alexandria database"}, "ground_state": {"method": "r²SCAN", "program": "dft", "energy_above_hull_meV_per_atom": 8, "magnetic_order": "antiferromagnetic"}, "notes_on_the_results": {"notes": ["In 10²¹ V/m², Vzz comes out as +4.66 (asymmetry 0.16) at U. That isn't given as a value, since the f shell may be partly filled, and this calculation can't be relied on for which of its orbitals are filled."]}, "run_times": {"this_property": ["r²SCAN single point with electric field gradients (24 atoms, 90 k-points, spin-polarised): 5.1 min on 16 vCPUs (Intel Xeon)."]}}